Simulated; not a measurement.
{"formula": "SrMgAg2Al2", "space_group": "P-3m1", "property": "relaxed structure and formation energy", "method": {"name": "r²SCAN", "program": "dft", "known_error": "On alloys and other crystals with few anions or none in our tests, it missed measured formation enthalpies by 0.05 eV per atom and volumes by 1.5% on average. Its competing phases and elements may have used any of our builds. Put on one zero, their energies agreed within 0.13 meV per atom in nine of ten, but about one magnetic run in fifty ended in another state."}, "notes": ["A learned potential took the relaxation's first steps, and DFT finished it. No distortion of lower symmetry was looked for, except any that an order of spins or orbitals brings, so the crystal may be unstable against one.", "The hull is built from a list of measured and predicted phases of these elements, in the same method. Most of those were relaxed by a learned potential and then loosely by DFT, which in a few left the potential's cell as it was.", "In our tests the cohesive energies of 22 transition metals missed by 0.4 eV per atom on average, and a compound carries its elements' errors in proportion.", "The states at the Fermi level are averaged over about 0.1 eV.", "The formation energy is relative to fcc Sr (ferromagnetic in r²SCAN, unlike the real metal; the moments lower that metal by about 8 meV per Sr atom), hcp Mg, fcc Ag and fcc Al.", "Our list of phases has no other structure of this formula, so none was compared."], "values": {"formation_energy_eV_per_atom": -0.239, "energy_above_hull_meV_per_atom": 32, "cohesive_energy_eV_per_atom": 2.98, "band_gap_eV": 0.0, "states_at_fermi_level_per_eV_per_atom": 0.37, "unenhanced_sommerfeld_coefficient_mJ_per_K2_per_mol_of_atoms": 0.87, "density_g_per_cm3": 4.7, "volume_Å3_per_atom": 22.47, "magnetic_order": "none", "dimensions_of_bonding": 3, "is_polar": false, "nearest_neighbours_Å": {"Ag–Al": 2.62, "Mg–Ag": 2.95, "Sr–Al": 3.52}, "neighbours": {"Sr": "6 Al at 3.52 Å, 6 Ag at 3.57 Å and 2 Mg at 3.79 Å", "Mg": "6 Ag at 2.95 Å, 6 Al at 2.99 Å and 2 Sr at 3.79 Å", "Ag": "4 Al (3 at 2.62 and 1 at 2.80 Å), 3 Mg at 2.95 Å and 3 Sr at 3.57 Å", "Al": "4 Ag (3 at 2.62 and 1 at 2.80 Å), 3 Mg at 2.99 Å and 3 Sr at 3.52 Å"}, "shortest_distances_of_other_pairs_Å": {"Ag–Ag": 3.78, "Al–Al": 3.89}, "lowest_mixture_of_other_formulas": [{"formula": "SrAg2Al3", "space_group": "P6/mmm", "share_of_atoms": 0.667, "formation_energy_eV_per_atom": -0.302, "structure_is_from": "Alexandria"}, {"formula": "SrMg4Ag2", "space_group": "P4_2/mnm", "share_of_atoms": 0.259, "formation_energy_eV_per_atom": -0.2, "structure_is_from": "Alexandria"}, {"formula": "MgAg", "space_group": "Pm-3m", "share_of_atoms": 0.037, "formation_energy_eV_per_atom": -0.212, "structure_is_by_analogy": true}, {"formula": "SrAg", "space_group": "Pnma", "share_of_atoms": 0.037, "formation_energy_eV_per_atom": -0.29, "structure_is_from": "the Materials Project"}], "energy_above_that_mixture_meV_per_atom": 32}, "structure": {"cell": {"a": 4.534, "c": 7.574}, "sites": [["Sr", "1a", 0, 0, 0], ["Mg", "1b", 0, 0, 0.5], ["Ag", "2d", "1/3", "2/3", 0.3199], ["Al", "2d", "1/3", "2/3", 0.6896]], "relaxed_in": "r²SCAN", "before_relaxation": {"source": "a calculated one from the Alexandria database", "space_group": "P-3m1", "cell": {"a": 4.571, "c": 7.547}, "sites": [["Sr", "1a", 0, 0, 0], ["Mg", "1b", 0, 0, 0.5], ["Ag", "2d", "1/3", "2/3", 0.317], ["Al", "2d", "1/3", "2/3", 0.696]]}}, "notes_on_the_results": {"notes": ["No lower state came from starting with parallel spins."]}, "run_times": {"relaxation_and_ground_state": ["The learned potential PET-MAD, first guess at the structure, which DFT may not use (6 atoms): 12 s on 4 vCPUs (AMD EPYC).", "r²SCAN single point, 5 runs (6 atoms): from 6 s (288 k-points, light settings) to 12 s (847 k-points) on 4 vCPUs (AMD EPYC), summing to 43 s.", "r²SCAN relaxation (6 atoms, 320 k-points, 5 steps): 12 s on 4 vCPUs (AMD EPYC).", "r²SCAN single point with band energies (6 atoms, 450 k-points, bands at 202 k-points): 21 s on 4 vCPUs (AMD EPYC).", "Together these used 5.9 vCPU-minutes."]}}